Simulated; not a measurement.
{"formula": "Tl4SiS4", "space_group": "Cc", "property": "Raman spectrum", "method": {"name": "harmonic modes at Γ, from force constants by displacements in r²SCAN+rVV10, and Born charges and Raman tensors by perturbation theory in r²SCAN, with Placzek's formula for a powder's areas at 532 nm and 300 K, off resonance", "program": "The DFT code, with our own scripts for the modes, their symmetries and their areas", "known_error": "In our tests on 40 insulators, half of 110 measured Raman lines were met within 1.4%, and nine in ten within 7%; the line of largest area was the one that is measured strongest in 8 of 10 crystals (whose spectra we took from memory), and no efficiency was set against a measured one."}, "notes": ["Strongest means of largest area. Widths aren't calculated, and a narrow line may stand taller.", "Only a few kinds of bond are examined in naming a mode's motion, so it may also stretch others.", "The vibrations are calculated without spin–orbit coupling, which can shift them with such heavy atoms.", "Stability away from Γ wasn't calculated.", "The remaining notes are on the crystal's structure and ground state.", "The gap in r²SCAN+rVV10 is typically 20 to 30% too narrow, by our tests.", "With spin–orbit coupling a gap in r²SCAN+rVV10 is usually too narrow, so it needn't be nearer the real one than the gap without."], "caution": "Some of these results are doubtful; see the notes after them.", "structure": {"cell": {"a": 12.526, "b": 11.184, "c": 7.513, "beta": 112.79}, "sites": [["Tl", "4a", 0, -0.0022, 0], ["Tl", "4a", 0.0902, 0.2909, 0.4738], ["Tl", "4a", 0.1625, 0.374, 0.9953], ["Tl", "4a", 0.2967, 0.1133, 0.9042], ["Si", "4a", 0.3731, 0.2102, 0.4487], ["S", "4a", 0.2066, 0.1475, 0.2644], ["S", "4a", 0.3523, 0.3484, 0.6271], ["S", "4a", 0.456, 0.2779, 0.2709], ["S", "4a", 0.4693, 0.0641, 0.6211]], "relaxed_in": "r²SCAN+rVV10", "starting_structure": "a calculated one from the Materials Project"}, "values": {"lines_allowed_by_symmetry": 51, "strongest_line_cm-1": 69, "strongest_line_percent_of_area": 17, "strongest_line_efficiency_1e-9_per_cm_per_sr": 1300, "total_efficiency_1e-9_per_cm_per_sr": 7300, "lines": [{"frequency_cm-1": 20, "symmetry": "A′", "area_percent_of_strongest": null, "kinetic_energy_and_motion": "Tl 88%"}, {"frequency_cm-1": 22, "symmetry": "A″", "area_percent_of_strongest": null, "kinetic_energy_and_motion": "Tl 91%"}, {"frequency_cm-1": 27, "symmetry": "A′", "area_percent_of_strongest": null, "kinetic_energy_and_motion": "Tl 95%"}, {"frequency_cm-1": 28, "symmetry": "A′", "area_percent_of_strongest": null, "kinetic_energy_and_motion": "Tl 97%"}, {"frequency_cm-1": 29, "symmetry": "A″", "area_percent_of_strongest": null, "kinetic_energy_and_motion": "Tl 97%"}, {"frequency_cm-1": 31, "symmetry": "A″", "area_percent_of_strongest": null, "kinetic_energy_and_motion": "Tl 97%"}, {"frequency_cm-1": 32, "symmetry": "A′", "area_percent_of_strongest": null, "kinetic_energy_and_motion": "Tl 92%"}, {"frequency_cm-1": 33, "symmetry": "A″", "area_percent_of_strongest": null, "kinetic_energy_and_motion": "Tl 95%"}, {"frequency_cm-1": 36, "symmetry": "A′", "area_percent_of_strongest": null, "kinetic_energy_and_motion": "Tl 96%"}, {"frequency_cm-1": 37, "symmetry": "A″", "area_percent_of_strongest": null, "kinetic_energy_and_motion": "Tl 94%"}, {"frequency_cm-1": 39, "symmetry": "A′", "area_percent_of_strongest": null, "kinetic_energy_and_motion": "Tl 95%"}, {"frequency_cm-1": 40, "symmetry": "A″", "area_percent_of_strongest": null, "kinetic_energy_and_motion": "Tl 95%"}, {"frequency_cm-1": 43, "symmetry": "A″", "area_percent_of_strongest": null, "kinetic_energy_and_motion": "Tl 89%"}, {"frequency_cm-1": 46, "symmetry": "A′", "area_percent_of_strongest": null, "kinetic_energy_and_motion": "Tl 94%"}, {"frequency_cm-1": 49, "symmetry": "A″", "area_percent_of_strongest": null, "kinetic_energy_and_motion": "Tl 92%"}, {"frequency_cm-1": 51, "symmetry": "A′", "area_percent_of_strongest": 22, "kinetic_energy_and_motion": "Tl 85%"}, {"frequency_cm-1": 56, "symmetry": "A″", "area_percent_of_strongest": 17, "kinetic_energy_and_motion": "Tl 95%"}, {"frequency_cm-1": 58, "symmetry": "A′", "area_percent_of_strongest": 54, "kinetic_energy_and_motion": "Tl 98%"}, {"frequency_cm-1": 61, "symmetry": "A″", "area_percent_of_strongest": 5, "kinetic_energy_and_motion": "Tl 79%, S 16%"}, {"frequency_cm-1": 69, "symmetry": "A′", "area_percent_of_strongest": 100, "kinetic_energy_and_motion": "Tl 97%"}, {"frequency_cm-1": 69, "symmetry": "A″", "area_percent_of_strongest": 33, "kinetic_energy_and_motion": "Tl 98%"}, {"frequency_cm-1": 81, "symmetry": "A′", "area_percent_of_strongest": 41, "kinetic_energy_and_motion": "S 57%, Tl 35%"}, {"frequency_cm-1": 86, "symmetry": "A″", "area_percent_of_strongest": 12, "kinetic_energy_and_motion": "S 51%, Tl 43%"}, {"frequency_cm-1": 96, "symmetry": "A′", "area_percent_of_strongest": 15, "kinetic_energy_and_motion": "S 60%, Tl 26%; shifts SiS₄ groups"}, {"frequency_cm-1": 108, "symmetry": "A″", "area_percent_of_strongest": 25, "kinetic_energy_and_motion": "S 70%, Si 16%; shifts SiS₄ groups"}, {"frequency_cm-1": 110, "symmetry": "A″", "area_percent_of_strongest": 16, "kinetic_energy_and_motion": "S 84%"}, {"frequency_cm-1": 110, "symmetry": "A′", "area_percent_of_strongest": 12, "kinetic_energy_and_motion": "S 88%; turns SiS₄ groups"}, {"frequency_cm-1": 118, "symmetry": "A′", "area_percent_of_strongest": 28, "kinetic_energy_and_motion": "S 91%; turns SiS₄ groups"}, {"frequency_cm-1": 122, "symmetry": "A″", "area_percent_of_strongest": 4, "kinetic_energy_and_motion": "S 89%; turns SiS₄ groups"}, {"frequency_cm-1": 126, "symmetry": "A′", "area_percent_of_strongest": 12, "kinetic_energy_and_motion": "S 79%"}, {"frequency_cm-1": 136, "symmetry": "A″", "area_percent_of_strongest": 9, "kinetic_energy_and_motion": "S 81%"}, {"frequency_cm-1": 144, "symmetry": "A″", "area_percent_of_strongest": 5, "kinetic_energy_and_motion": "S 92%; turns SiS₄ groups"}, {"frequency_cm-1": 144, "symmetry": "A′", "area_percent_of_strongest": 14, "kinetic_energy_and_motion": "S 89%; turns SiS₄ groups"}, {"frequency_cm-1": 179, "symmetry": "A′", "area_percent_of_strongest": 39, "kinetic_energy_and_motion": "S 98%; bends SiS₄ groups"}, {"frequency_cm-1": 191, "symmetry": "A″", "area_percent_of_strongest": 7, "kinetic_energy_and_motion": "S 97%; bends SiS₄ groups"}, {"frequency_cm-1": 195, "symmetry": "A′", "area_percent_of_strongest": 32, "kinetic_energy_and_motion": "S 97%; bends SiS₄ groups"}, {"frequency_cm-1": 204, "symmetry": "A″", "area_percent_of_strongest": 2, "kinetic_energy_and_motion": "S 97%; bends SiS₄ groups"}, {"frequency_cm-1": 227, "symmetry": "A″", "area_percent_of_strongest": 1, "kinetic_energy_and_motion": "S 84%; bends SiS₄ groups"}, {"frequency_cm-1": 228, "symmetry": "A′", "area_percent_of_strongest": "<1", "kinetic_energy_and_motion": "S 83%, Si 17%; bends SiS₄ groups"}, {"frequency_cm-1": 242, "symmetry": "A″", "area_percent_of_strongest": "<1", "kinetic_energy_and_motion": "S 86%; bends SiS₄ groups"}, {"frequency_cm-1": 242, "symmetry": "A′", "area_percent_of_strongest": 2, "kinetic_energy_and_motion": "S 85%; bends SiS₄ groups"}, {"frequency_cm-1": 249, "symmetry": "A″", "area_percent_of_strongest": 2, "kinetic_energy_and_motion": "S 87%; bends SiS₄ groups"}, {"frequency_cm-1": 250, "symmetry": "A′", "area_percent_of_strongest": 4, "kinetic_energy_and_motion": "S 87%; bends SiS₄ groups"}, {"frequency_cm-1": 386, "symmetry": "A′", "area_percent_of_strongest": 57, "kinetic_energy_and_motion": "S 99%; stretches Si–S symmetrically"}, {"frequency_cm-1": 388, "symmetry": "A″", "area_percent_of_strongest": 3, "kinetic_energy_and_motion": "S 99%; stretches Si–S symmetrically"}, {"frequency_cm-1": 491, "symmetry": "A″", "area_percent_of_strongest": "<1", "kinetic_energy_and_motion": "Si 65%, S 35%; stretches Si–S antisymmetrically"}, {"frequency_cm-1": 493, "symmetry": "A′", "area_percent_of_strongest": 1, "kinetic_energy_and_motion": "Si 64%, S 36%; stretches Si–S antisymmetrically"}, {"frequency_cm-1": 498, "symmetry": "A″", "area_percent_of_strongest": 3, "kinetic_energy_and_motion": "Si 65%, S 35%; stretches Si–S antisymmetrically"}, {"frequency_cm-1": 499, "symmetry": "A′", "area_percent_of_strongest": 2, "kinetic_energy_and_motion": "Si 66%, S 34%; stretches Si–S antisymmetrically"}, {"frequency_cm-1": 505, "symmetry": "A′", "area_percent_of_strongest": 1, "kinetic_energy_and_motion": "Si 65%, S 35%; stretches Si–S antisymmetrically"}, {"frequency_cm-1": 509, "symmetry": "A″", "area_percent_of_strongest": "<1", "kinetic_energy_and_motion": "Si 65%, S 35%; stretches Si–S antisymmetrically"}], "optical_modes_by_where_symmetry_allows_them": {"Raman and infrared": "25A′ + 26A″"}, "mean_electronic_permittivity": 7.24}, "ground_state": {"method": "r²SCAN+rVV10", "program": "dft", "energy_above_hull_meV_per_atom": 0, "magnetic_order": "none"}, "notes_on_the_results": {"notes": ["Its lines under 50 cm⁻¹ aren't counted among the strongest, in the shares or in the efficiencies. They lie close to the laser's own line, and their areas go nearly as the inverse square of an unsure frequency. As calculated, and in percent of the strongest line above 50 cm⁻¹, those areas are 53 at 20, 42 at 22, 29 at 27, 17 at 28, 8 at 29, 25 at 31, 44 at 32, 14 at 33, 9 at 36, under 1 at 37, 5 at 39, 108 at 40, 48 at 43, 15 at 46 and 25 at 49 cm⁻¹.", "A spectrum might not resolve the strongest and the line at 68.5 cm⁻¹. As one line, they would have an efficiency of 1676 × 10⁻⁹ per cm and steradian, but only vibrations that symmetry makes equal count as one line here.", "For the three strongest lines above 50 cm⁻¹, the sites with at least 15% of the kinetic energy are: Tl4 (42%), Tl2 (28%) and Tl1 (16%) in the A′ line at 69 cm⁻¹; S4 (28%), S2 (25%), S3 (24%) and S1 (23%) in the A′ line at 386 cm⁻¹; Tl3 (39%) and Tl2 (34%) in the A′ line at 58 cm⁻¹. An element's sites are numbered in the structure's order.", "With a least direct gap of only 2.32 eV in r²SCAN+rVV10, the Raman strengths are rough, and in our test a gap of 1.2 eV gave ZnO the wrong strongest line. They grow fast as a gap narrows, so any error in the gap shows in them, and a laser of 2.33 eV that is near the real gap, or above it, gives other strengths, by resonance.", "Polar modes are given at their transverse frequencies, with only the Raman area that is scattered within about 15 cm⁻¹ of those. Their longitudinal and oblique waves scatter at other frequencies, up to 523 cm⁻¹, and are left out of the lines, the total and the shares."]}, "run_times": {"this_property": ["r²SCAN+rVV10 finite-difference Γ-point phonons with their ground state (18 atoms, 36 k-points): 3.8 min on 16 vCPUs (AMD EPYC).", "r²SCAN DFPT permittivity and Born charges with their ground state (18 atoms, 36 k-points, further k-points of its own for the field's response): 52 s on 16 vCPUs (AMD EPYC).", "r²SCAN DFPT Raman tensors and χ⁽²⁾ with their ground state (18 atoms, 3×3×3 k-mesh, 5×5×5 k-mesh for the density and further k-points of its own for the field's response): 6.9 min on 16 vCPUs (Intel Xeon).", "Together these used 3.1 vCPU-hours."]}}